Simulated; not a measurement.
{"step": "MoO2Cl2* + SiCl3* → MoO2Cl* + SiCl4*", "face": "Mo₃Si(110)", "about": "Part of a network of reactions for the thermal atomic layer deposition of Mo3Si on itself. The slab was cut from the crystal at rev-vdW-DF2's lattice (a = 4.891 Å), and is 6.7 Å thick, with its lowest 44% of atoms held and Si outermost. In rev-vdW-DF2 it had the lowest surface energy of 15 endings of 5 low-index faces that aren't polar, each in its smallest cell, at chemical potentials midway between those of the film's equilibria with its two neighbouring solids. In rev-vdW-DF2's tests of this slab with Cl, CO and an adatom, a finer k-mesh than the energies' moved an energy of adsorption by up to 0.008 eV (0.5%), a wider cell (where the site was the same) by 0.005 eV (0.3%), and more held layers by 0.05 eV (3.1%), where the percentages are of those energies' mean size.", "method": "Plane-wave PAW DFT in our DFT code. rev-vdW-DF2 made the structures and vibrations, from starts that learned potentials proposed, and r²SCAN+rVV10, optB88-vdW and RPBE are single points on those structures. optB88-vdW is close kin to rev-vdW-DF2, so their agreement shows little, and RPBE has no dispersion, so it binds large fragments too weakly. A star marks what is adsorbed. Each fragment is alone in its cell on a clean face, where a film that grows is crowded and rough. Energies are electronic, with no zero-point energy unless they say so. The slab is Mo48Si24, with its lowest 32 atoms held, in a cell of 1.35 nm² by 25 Å, with a dipole correction. Its k-mesh is 2×2 shifted for structures and 3×3 shifted for energies, which are extrapolated from a Gaussian smearing of 0.2 eV. Each energy had a search for lower electronic states. rev-vdW-DF2's also tested for a magnet, and the other methods have spin only where it found one. Wavenumbers are with the slab held still, so by the reduced mass the stretch of a bond to one of its atoms is too low, by up to about half where that atom is much the lighter. Reactants and products are each at their lowest found, and apart, from runs that aren't among those timed here. For a metal complex that any cycle doses, a whole silane, H2, O2, O3 and N2O, that is only among the forms in which it lands from the gas. Atoms count as bonded within 1.22 times the sum of their covalent radii plus 0.1 Å, and hollows of different stacking aren't told apart.", "search": "The learned potential PET-MAD began 18 scans and 40 guesses with the bonds half made, and refined the lowest, which it also tried at 24 other places. Another learned potential climbed from 32 copies of the lowest tops. DFT tried 1 of the lowest paths, and a lower one may exist. Moves between sites and conformers are taken to be faster than the step. One calculator jumped between all these structures, which is the likely cause of any warning on its trajectory's energy.", "known_errors": ["Against 15 barriers of small molecules on Ru, Rh, Ir and NiAl, derived from measurements (three are those of functionals that match molecular beams, one of them RPBE), the mean absolute error was 0.41 eV (46% of the mean size) in rev-vdW-DF2, 0.50 (55%) in r²SCAN+rVV10, 0.35 (39%) in optB88-vdW and 0.16 (18%) in RPBE. On average rev-vdW-DF2 put the 7 from the gas 0.56 eV (77%) too low, the 5 splittings on the surface 0.29 eV (31%) too low and the 3 recombinations 0.28 eV (22%) too high. In rev-vdW-DF2, 29 differences between them of over 0.2 eV (0.87 on average) were 58% off, and 86% had the right sign. So rev-vdW-DF2 missed our pass mark (0.2 eV and 25%, with differences under 50% off and 85% right in sign). RPBE met it. Trends between faces are barely tested. No measured case had a halogen, a precursor or a large ligand, or was on Mo or a silicide.", "In all 26 whole reactions that were checked against tabulated enthalpies (of metal halides, carbonyls and RuO₄), all four methods put the way from the gaseous precursor to the film too far uphill, by a mean 1.6 to 1.9 eV a molecule (47% to 57% of the mean size). Their spread doesn't show this error, and how it's shared among the steps is unknown.", "A random 162 steps were searched again on PET-MAD alone, about three times as hard and from another seed. In rev-vdW-DF2 its top was over 0.1 eV lower (about 14% of a typical barrier) in 24, and that much higher in 11. Only 10 of the lower ones were converged saddles that lead to the products, and those were at most 0.5 eV lower.", "As a test of the program alone, VASP made r²SCAN+rVV10 single points on the same structures for 1099 steps of smaller fragments without spin. Its barriers differed from our DFT code's by a mean 0.004 eV (0.6% of their mean size), and by at most 0.03."], "outcome": "The top is a saddle that was converged on DFT's forces, with a negative curvature along its mode. DFT relaxations from its two sides gave the structures before and after it. Those could stop at 0.05 eV/Å, so either may be a shelf and no true minimum.", "top_above_the_reactants_eV": {"rev-vdW-DF2": 1.45, "r²SCAN+rVV10": 1.55, "optB88-vdW": 1.39, "RPBE": 1.14, "range": "0.41 eV, 30% of their mean size (0.16 eV without RPBE)"}, "reaction_energy_eV": {"rev-vdW-DF2": 1.08, "r²SCAN+rVV10": 0.89, "optB88-vdW": 1.02, "RPBE": 0.19, "range": "0.89 eV, 112% of their mean size (0.19 eV without RPBE)", "signs": "agree"}, "rates": {"about": "By transition-state theory, at kT/h over the highest in free energy of the top and the two sides, with no tunnelling, diffusion or count of equivalent paths. Where two fragments meet, a constant is per site, and is to be multiplied by both coverages. The adsorbate's atoms vibrate harmonically on a rigid slab, with imaginary modes and those under 50 cm⁻¹ raised to that, which understates the entropy of what is loosely bound.", "°C": [200, 300, 400], "forward": {"rev-vdW-DF2_zero_point_change_to_the_top_eV": -0.01, "rev-vdW-DF2_prefactor_over_the_top_at_300_°C_per_s": "6.1e+12", "log10_rate_constant_per_s": {"rev-vdW-DF2": [-2.6, 0.1, 2.0], "r²SCAN+rVV10": [-3.7, -0.8, 1.3], "optB88-vdW": [-1.9, 0.7, 2.5], "RPBE": [0.7, 2.8, 4.3], "range": [4.4, 3.6, 3.0], "range_without_RPBE": [1.8, 1.5, 1.2]}}, "backward": {"rev-vdW-DF2_zero_point_change_to_the_top_eV": -0.03, "rev-vdW-DF2_prefactor_over_the_top_at_300_°C_per_s": "4.9e+11", "log10_rate_constant_per_s": {"rev-vdW-DF2": [8.0, 8.7, 9.2], "r²SCAN+rVV10": [4.9, 6.1, 7.0], "optB88-vdW": [8.1, 8.7, 9.2], "RPBE": [1.9, 3.6, 4.8], "range": [6.2, 5.1, 4.4], "range_without_RPBE": [3.2, 2.6, 2.2]}}}, "in_rev-vdW-DF2": {"apart": {"MoO2Cl2*": "Mo to 3 Mo and 3 Si; Cl to 1 Mo (×2); O to 1 Mo and 1 Si (×2)", "SiCl3*": "Si to 1 Mo; Cl to 1 Mo", "MoO2Cl*": "Mo to 3 Mo and 2 Si; O to 1 Mo and 1 Si; O to 1 Si", "SiCl4*": "no bond to the slab"}, "along_the_path": {"before": {"eV_against_the_top_on_the_structures_mesh": -0.02, "parting_Mo1–Cl3_Å": 2.56, "forming_Cl3–Si7_Å": 2.99, "bonded": "Mo to 2 Mo and 1 Si; Cl to 1 Mo (×4); O to 1 Mo; Si to 1 Si"}, "top": {"eV_against_the_top_on_the_structures_mesh": 0.0, "parting_Mo1–Cl3_Å": 2.86, "forming_Cl3–Si7_Å": 2.8, "bonded": "Mo to 2 Mo and 1 Si; Cl to 1 Mo (×4); O to 1 Mo; Si to 1 Si"}, "after": {"eV_against_the_top_on_the_structures_mesh": -0.09, "parting_Mo1–Cl3_Å": 3.42, "forming_Cl3–Si7_Å": 2.38, "bonded": "Mo to 2 Mo and 1 Si; Cl to 1 Mo (×4); O to 1 Mo; Si to 1 Si"}}, "at_the_top": {"bonds_to_the_slab_Å": {"Mo1–Si(s)": [2.41], "Mo1–Mo(s)": [3.11, 3.17], "Cl2–Mo(s)": [2.56], "Cl3–Mo(s)": [2.48], "O4–Mo(s)": [2.03], "Cl6–Mo(s)": [2.69], "Si7–Si(s)": [2.36], "Cl9–Mo(s)": [2.61]}, "own_bonds_Å": {"Mo1–Cl2": 2.33, "Mo1–Cl3": 2.86, "Mo1–O4": 1.84, "Mo1–O5": 1.7, "Cl6–Si7": 2.16, "Si7–Cl8": 2.06, "Si7–Cl9": 2.21}, "bader_charge_e": -1.53, "bader_charges_e": {"Mo1": 1.69, "Cl2": -0.52, "Cl3": -0.57, "O4": -0.98, "O5": -0.78, "Cl6": -0.68, "Si7": 1.69, "Cl8": -0.7, "Cl9": -0.68}, "work_function_eV": {"clean": 4.7, "with_it": 5.27}, "d_band_centre_of_the_bonded_atoms_when_clean_eV": -0.28, "largest_move_of_a_slab_atom_Å": 0.26, "wavenumbers_cm-1": "60i 51 74 78 85 89 91 102 124 131 147 154 167 186 190 210 218 230 237 257 334 346 380 410 540 680 935", "structure_Å": "Mo1 0.00 0.00 2.07; Cl2 -1.95 1.28 2.15; Cl3 2.53 -1.34 1.92; O4 -0.63 -1.68 1.65; O5 0.79 0.62 3.44; Cl6 3.37 -4.59 2.20; Si7 4.78 -2.95 2.28; Cl8 4.90 -2.35 4.25; Cl9 6.66 -4.12 2.08; Mo(s) -0.71 -1.80 -0.37; Mo(s) -1.53 1.32 -0.37; Si(s) 1.01 0.62 -0.04; Mo(s) 2.52 -1.47 -0.56; Mo(s) 3.35 -4.56 -0.49; Si(s) 4.90 -2.30 0.01; Mo(s) 6.53 -4.32 -0.52"}}, "notes": ["SiCl4* is taken as it lands from the gas, with no full bond from its Si to the slab. A form with one may be much lower, and may be the one in which it lands on another face."], "run_times": ["a search for a fragment's poses with the learned potential PET-MAD (77 atoms): 791 s on 16 vCPUs (AMD EPYC).", "a search for a step's saddles with the learned potential PET-MAD (81 atoms): 2,212 s on 16 vCPUs (AMD EPYC).", "rev-vdW-DF2 search for a saddle and its ends in our DFT code, with the learned potential PET-MAD choosing the steps (81 atoms): 1,311 s on 16 vCPUs (AMD EPYC).", "rev-vdW-DF2 relaxation of a slab in our DFT code (72 atoms): 31 s on 16 vCPUs (AMD EPYC).", "rev-vdW-DF2 single point on a slab in our DFT code, with a search for lower electronic states, 3 runs (72 to 81 atoms): 15 to 634 s each on 16 vCPUs (AMD EPYC).", "r²SCAN+rVV10 single point on a slab in our DFT code, with a search for lower electronic states, 2 runs (72 to 81 atoms): 108 to 342 s each on 16 vCPUs (AMD EPYC).", "optB88-vdW single point on a slab in our DFT code, with a search for lower electronic states, 2 runs (72 to 81 atoms): 43 to 86 s each on 16 vCPUs (AMD EPYC).", "RPBE single point on a slab in our DFT code, with a search for lower electronic states, 2 runs (72 to 81 atoms): 35 to 61 s each on 16 vCPUs (AMD EPYC).", "searches for saddles and their ends with a learned potential, and not DFT (81 atoms): 24 s on one shared H100.", "rev-vdW-DF2 force constants of an adsorbate by finite differences in our DFT code, 2 runs (81 atoms): 463 to 573 s each on 16 vCPUs (AMD EPYC)."]}